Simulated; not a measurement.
{"formula": "BaAg2SnSe4", "space_group": "Ama2", "property": "band gap under pressure", "method": {"name": "r²SCAN+rVV10, from cells of slightly less and more volume with the shape and atoms relaxed, at 0 K", "program": "dft", "known_error": "In our tests of r²SCAN on nine mostly stiff crystals without moments, the gap's dE/d ln V was on average 1.0 eV from the measured one and its dE/dP 7 meV per GPa, though a soft crystal's error per GPa can be many times that."}, "notes": ["The slopes leave out spin–orbit coupling, which can change them.", "The remaining notes are on the crystal's structure and ground state.", "r²SCAN+rVV10 puts Cu's and Ag's filled d levels too high, so such a compound's gap is typically 0.6 to 1.1 eV too narrow, and can close."], "structure": {"cell": {"a": 11.717, "b": 11.24, "c": 6.947}, "sites": [["Ag", "8c", 0.1302, 0.2054, 0], ["Ba", "4a", 0, 0, 0.4171], ["Sn", "4b", 0.25, 0.355, 0.5006], ["Se", "4b", 0.25, 0.0475, 0.1976], ["Se", "4b", 0.25, 0.4063, 0.1479], ["Se", "8c", 0.0767, 0.2493, 0.6412]], "relaxed_in": "r²SCAN+rVV10", "starting_structure": "a calculated one from the Open Quantum Materials Database"}, "values": {"gap_slope_with_pressure_meV_per_GPa": 33.8, "gap_slope_with_log_volume_eV": -1.3, "least_direct_gap_slope_with_log_volume_eV": -2.2, "hydrostatic_bulk_modulus_GPa": 38.5}, "ground_state": {"method": "r²SCAN+rVV10", "program": "dft", "energy_above_hull_meV_per_atom": 12, "band_gap_eV": 1.0, "band_gap_with_spin_orbit_eV": 1.0, "magnetic_order": "none"}, "notes_on_the_results": {"notes": ["With 2% less and more volume (steps of 0.02 in ln V), and the shape and atoms relaxed, the pressure changes by +0.81 and −0.73 GPa, which is a bulk modulus of 38.5 GPa. Each 1% of volume changes a by 0.16%, b by 0.52% and c by 0.32%.", "The r²SCAN+rVV10 gap changes by +26 meV when squeezed and by −25 meV when stretched, so dE/d ln V is −1.30 eV and dE/dP is 33.8 meV per GPa.", "The least direct gap changes by +45 meV when squeezed and by −43 meV when stretched, so its dE/d ln V is −2.20 eV and its dE/dP is 57.2 meV per GPa.", "The remaining notes are on the crystal's structure and ground state.", "The crystal lies 12 meV per atom above another structure of this formula, a measured one (COD 4000566) in space group I222."]}, "run_times": {"this_property": ["r²SCAN+rVV10 relaxation in a fixed cell, 6 runs (16 atoms, 108 k-points): from 32 s (4 steps) to 94 s (5 steps) on 16 vCPUs, summing to 5.9 min.", "r²SCAN+rVV10 single point with band energies, 3 runs (16 atoms, bands at 23 k-points): from 17 s (24 k-points) to 24 s (48 k-points) on 16 vCPUs (Intel Xeon), summing to 64 s.", "Together these used 1.9 vCPU-hours."]}}